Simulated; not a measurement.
{"series": "Core levels after adsorption of ClF3 on Si(100)", "what_changes": "how the surface is ended", "about": "These values are gathered from the members' own records, and the series may have further members that aren't given here. A pair of members is compared in the methods that have both. The methods disagree on it if two put it in opposite orders, each by more than any stated margin, and it's otherwise too close to tell if one is within that margin. Signs are counted likewise. A percentage is null where the mean size is within the margin. Agreement between methods doesn't show that they're right.", "quantities": [{"quantity": "Cl 2p3/2 binding energy from the clean face's vacuum level, in eV", "methods_and_checks": ["Plane-wave PAW DFT in VASP 6.6.1, as the difference of total energies with and without a core hole, corrected on a surface for the hole's periodic images. Each functional takes the same structure, which r²SCAN+rVV10 in our DFT code relaxed, mostly from a learned potential's proposal. Each element's binding energies are tied to one measured line, so the functionals' agreement on their size shows little, and it's their changes between members that test them. The runs have a frozen core, and on our test molecules r²SCAN's 2p shifts of Al, Si, P and S were on average 6 to 7% larger than all-electron PySCF's, by up to 0.6 eV, and some metals' were off by as large a share or more. A small shift whose initial- and final-state parts nearly cancel can be off by a larger one. A member with unlike atoms of an element gives the sort that its note names. Unless the quantity names an element, that atom can be of another element from one member to the next, as the one that binds comes first. Outside metals each face has its own zero, its vacuum level, so a change of binding energy between faces includes that of their potentials, and spectra wouldn't show it as it stands. Members can differ in their site and coverage, and their own records have the known errors."], "members": [{"member": "Si(100)-(2×1), with one NH₂ and one H on each dimer, and every NH₂ on the same side of the row", "note": "2p3/2 of Cl in ClF3, bonded to 3 F, and to N of the surface; its own record has a doubt. Its energy was slow to settle, probably as electrons drifted into a level that the hole pulls down, so every functional's value may include some or all of that transfer. Its values, but for PBEsol's, are from a second start, which stops sooner, with less transfer of electrons, and where a transfer is real the first may be the better.", "HSE06": 207.41, "PBEsol": 206.7}, {"member": "Si(100)-(2×1), with one OH and one H on each dimer, and every OH on the same side of the row", "note": "2p3/2 of Cl in ClF3 (which has no bond to the surface), bonded to 3 F; its own record has a doubt. Its energy was slow to settle, probably as electrons drifted into a level that the hole pulls down, so every functional's value may include some or all of that transfer.", "r²SCAN": 207.16, "HSE06": 207.94, "PBEsol": 206.9}]}, {"quantity": "shift from free ClF3's Cl bonded to 3 F, in eV", "methods_and_checks": ["Plane-wave PAW DFT in VASP 6.6.1, as the difference of total energies with and without a core hole, corrected on a surface for the hole's periodic images. Each functional takes the same structure, which r²SCAN+rVV10 in our DFT code relaxed, mostly from a learned potential's proposal. Each element's binding energies are tied to one measured line, so the functionals' agreement on their size shows little, and it's their changes between members that test them. The runs have a frozen core, and on our test molecules r²SCAN's 2p shifts of Al, Si, P and S were on average 6 to 7% larger than all-electron PySCF's, by up to 0.6 eV, and some metals' were off by as large a share or more. A small shift whose initial- and final-state parts nearly cancel can be off by a larger one. A member with unlike atoms of an element gives the sort that its note names. Unless the quantity names an element, that atom can be of another element from one member to the next, as the one that binds comes first. Outside metals each face has its own zero, its vacuum level, so a change of binding energy between faces includes that of their potentials, and spectra wouldn't show it as it stands. Members can differ in their site and coverage, and their own records have the known errors."], "members": [{"member": "Si(100)-(2×1), with one NH₂ and one H on each dimer, and every NH₂ on the same side of the row", "note": "2p3/2 of Cl in ClF3, bonded to 3 F, and to N of the surface; counted from free ClF3's Cl bonded to 3 F; its own record has a doubt. Its energy was slow to settle, probably as electrons drifted into a level that the hole pulls down, so every functional's value may include some or all of that transfer. Its values, but for PBEsol's, are from a second start, which stops sooner, with less transfer of electrons, and where a transfer is real the first may be the better.", "r²SCAN": -5.84, "HSE06": -5.71, "PBEsol": -5.88}, {"member": "Si(100)-(2×1), with one OH and one H on each dimer, and every OH on the same side of the row", "note": "2p3/2 of Cl in ClF3 (which has no bond to the surface), bonded to 3 F; counted from free ClF3's Cl bonded to 3 F; its own record has a doubt. Its energy was slow to settle, probably as electrons drifted into a level that the hole pulls down, so every functional's value may include some or all of that transfer.", "r²SCAN": -5.62, "HSE06": -5.18, "PBEsol": -5.68}], "agreement": {"margin": 0.1, "all methods": {"on_each_member's_sign": {"agree": 2, "disagree": 0}, "on_each_pair's_order": {"agree": 1, "disagree": 0}}, "HSE06 against r²SCAN": {"on_each_member's_sign": {"agree": 2, "disagree": 0}, "on_each_pair's_order": {"agree": 1, "disagree": 0}, "mean_difference": 0.285, "mean_absolute_difference_as_percent_of_the_mean_size": 5.0, "mean_absolute_difference_in_changes_between_members_as_percent_of_their_mean_size": 140.9}, "PBEsol against r²SCAN": {"on_each_member's_sign": {"agree": 2, "disagree": 0}, "on_each_pair's_order": {"agree": 1, "disagree": 0}, "mean_difference": -0.05, "mean_absolute_difference_as_percent_of_the_mean_size": 0.9, "mean_absolute_difference_in_changes_between_members_as_percent_of_their_mean_size": 9.1}}}, {"quantity": "F 1s binding energy from the clean face's vacuum level, in eV", "methods_and_checks": ["Plane-wave PAW DFT in VASP 6.6.1, as the difference of total energies with and without a core hole, corrected on a surface for the hole's periodic images. Each functional takes the same structure, which r²SCAN+rVV10 in our DFT code relaxed, mostly from a learned potential's proposal. Each element's binding energies are tied to one measured line, so the functionals' agreement on their size shows little, and it's their changes between members that test them. The runs have a frozen core, and on our test molecules r²SCAN's 2p shifts of Al, Si, P and S were on average 6 to 7% larger than all-electron PySCF's, by up to 0.6 eV, and some metals' were off by as large a share or more. A small shift whose initial- and final-state parts nearly cancel can be off by a larger one. A member with unlike atoms of an element gives the sort that its note names. Unless the quantity names an element, that atom can be of another element from one member to the next, as the one that binds comes first. Outside metals each face has its own zero, its vacuum level, so a change of binding energy between faces includes that of their potentials, and spectra wouldn't show it as it stands. Members can differ in their site and coverage, and their own records have the known errors."], "members": [{"member": "Si(100)-(2×1), with one NH₂ and one H on each dimer, and every NH₂ on the same side of the row", "note": "1s of F in ClF3, bonded to Cl; its own record has a doubt. Its energy was slow to settle, probably as electrons drifted into a level that the hole pulls down, so every functional's value may include some or all of that transfer. Its values, but for PBEsol's, are from a second start, which stops sooner, with less transfer of electrons, and where a transfer is real the first may be the better.", "HSE06": 688.12, "PBEsol": 688.24}, {"member": "Si(100)-(2×1), with one OH and one H on each dimer, and every OH on the same side of the row", "note": "1s of F in ClF3 (which has no bond to the surface), bonded to Cl; the mean of 2 at 688.67 and 1 at 689.09 in r²SCAN; its own record has a doubt. At least one line's energy was slow to settle, probably as electrons drifted into a level that the hole pulls down, so every functional's value may include some or all of that transfer.", "r²SCAN": 688.81, "HSE06": 688.94, "PBEsol": 688.81}]}, {"quantity": "shift from free ClF3's F bonded to Cl, in eV", "methods_and_checks": ["Plane-wave PAW DFT in VASP 6.6.1, as the difference of total energies with and without a core hole, corrected on a surface for the hole's periodic images. Each functional takes the same structure, which r²SCAN+rVV10 in our DFT code relaxed, mostly from a learned potential's proposal. Each element's binding energies are tied to one measured line, so the functionals' agreement on their size shows little, and it's their changes between members that test them. The runs have a frozen core, and on our test molecules r²SCAN's 2p shifts of Al, Si, P and S were on average 6 to 7% larger than all-electron PySCF's, by up to 0.6 eV, and some metals' were off by as large a share or more. A small shift whose initial- and final-state parts nearly cancel can be off by a larger one. A member with unlike atoms of an element gives the sort that its note names. Unless the quantity names an element, that atom can be of another element from one member to the next, as the one that binds comes first. Outside metals each face has its own zero, its vacuum level, so a change of binding energy between faces includes that of their potentials, and spectra wouldn't show it as it stands. Members can differ in their site and coverage, and their own records have the known errors."], "members": [{"member": "Si(100)-(2×1), with one NH₂ and one H on each dimer, and every NH₂ on the same side of the row", "note": "1s of F in ClF3, bonded to Cl; counted from free ClF3's F bonded to Cl (the mean of 3 such atoms, at 693.16 eV in r²SCAN, which lie from 692.35 to 694.77); its own record has a doubt. Its energy was slow to settle, probably as electrons drifted into a level that the hole pulls down, so every functional's value may include some or all of that transfer. Its values, but for PBEsol's, are from a second start, which stops sooner, with less transfer of electrons, and where a transfer is real the first may be the better.", "r²SCAN": -4.94, "HSE06": -5.0, "PBEsol": -4.94}, {"member": "Si(100)-(2×1), with one OH and one H on each dimer, and every OH on the same side of the row", "note": "1s of F in ClF3 (which has no bond to the surface), bonded to Cl; the mean of 2 at -3.68 and 1 at -5.69 in r²SCAN; counted from free ClF3's F bonded to Cl (the mean of 2 such atoms, at 692.35 eV in r²SCAN) and free ClF3's F bonded to Cl (the one at 694.77 eV in r²SCAN, 1.61 Å from its heavy neighbour); its own record has a doubt. At least one line's energy was slow to settle, probably as electrons drifted into a level that the hole pulls down, so every functional's value may include some or all of that transfer.", "r²SCAN": -4.35, "HSE06": -4.17, "PBEsol": -4.36}], "agreement": {"margin": 0.1, "all methods": {"on_each_member's_sign": {"agree": 2, "disagree": 0}, "on_each_pair's_order": {"agree": 1, "disagree": 0}}, "HSE06 against r²SCAN": {"on_each_member's_sign": {"agree": 2, "disagree": 0}, "on_each_pair's_order": {"agree": 1, "disagree": 0}, "mean_difference": 0.06, "mean_absolute_difference_as_percent_of_the_mean_size": 2.6, "mean_absolute_difference_in_changes_between_members_as_percent_of_their_mean_size": 40.7}, "PBEsol against r²SCAN": {"on_each_member's_sign": {"agree": 2, "disagree": 0}, "on_each_pair's_order": {"agree": 1, "disagree": 0}, "mean_difference": -0.005, "mean_absolute_difference_as_percent_of_the_mean_size": 0.1, "mean_absolute_difference_in_changes_between_members_as_percent_of_their_mean_size": 1.7}}}]}